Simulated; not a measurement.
{"formula": "Tl3NpSn2S6", "space_group": "C2/m", "property": "Bader charges", "method": {"name": "r²SCAN+rVV10, with Bader's analysis of the density", "program": "our DFT code", "known_error": "In our tests on over 100 crystals, our DFT code's and VASP's mean charges of an element differed by 0.01 e in the median, and by about 0.3 e at most, in perchlorates, where our DFT code's match a calculation with all the electrons."}, "notes": ["A Bader charge is not an oxidation state: in a salt it's usually smaller, and in an alloy it also counts how the atoms share the space.", "Our own script averages the atoms' charges, and gives any maximum of the density on a bond between two like atoms of a non-metal or metalloid to those atoms.", "Electrons between the atoms, as in an electride, count as an atom's unless the density has a maximum there.", "The values leave out spin–orbit coupling.", "The remaining notes are on the crystal's structure and ground state.", "A partly filled 5f shell has several states in r²SCAN, and a calculation can end in one that is up to 0.1 eV per atom above the lowest, with another gap and another ranking of the magnetic orders.", "The ground state's moments on neptunium are the spins alone, without the orbital moments that spin–orbit coupling brings. The real moments on neptunium, and their order, may be quite different, or they may vanish.", "r²SCAN+rVV10 can give a metal moments that are too large, or that the real one lacks, and can choose the wrong order."], "structure": {"cell": {"a": 7.053, "b": 12.173, "c": 7.638, "beta": 107.58}, "sites": [["Tl", "2a", 0, 0, 0], ["Tl", "4g", 0, 0.3303, 0], ["Np", "2d", 0, 0.5, 0.5], ["Sn", "4h", 0, 0.1666, 0.5], ["S", "4i", 0.2468, 0, 0.7038], ["S", "8j", 0.2263, 0.339, 0.6985]], "relaxed_in": "r²SCAN+rVV10", "starting_structure": "a calculated one from the Alexandria database"}, "values": {"mean_charges_e": {"Tl": 0.59, "Np": 1.98, "Sn": 1.21, "S": -1.03}, "mean_basin_volumes_Å3": {"Tl": 29.8, "Np": 19.2, "Sn": 20.2, "S": 27.2}}, "ground_state": {"method": "r²SCAN+rVV10", "program": "our DFT code", "energy_above_hull_meV_per_atom": 44, "magnetic_order": "antiferromagnetic"}, "notes_on_the_results": {"notes": ["The remaining notes are on the crystal's structure and ground state.", "The ground state's Fermi level lies about 0.3 eV below a gap of about 0.6 eV, with 2 holes between them for every 24 atoms. r²SCAN puts the filled 5f levels of neptunium too high and the empty ones too low, which can close a gap."]}, "run_times": {"this_property": ["Our DFT code, r²SCAN+rVV10 single point with Bader charges (24 atoms, 144 k-points, spin-polarised): 4.9 min on 16 vCPUs (Intel Xeon)."]}}